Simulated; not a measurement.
{"formula": "Al4Sb3As", "space_group": "P-43m", "property": "a dopant's or impurity's charge states, levels and formation energy", "of": {"defect": "Pb on Al's site"}, "series": ["Guests on Al's site in Al4Sb3As (P-43m)", "Pb on Al's site in different crystals"], "results": {"r²SCAN+rVV10": {"method": {"name": "r²SCAN+rVV10 supercell at one k-point, searched from several starting structures in PBEsol, corrected for its size, and set against HSE06's band edges, with the energies of the states that are stable or nearly so from a larger supercell of 96 atoms at four k-points", "program": "VASP 6.6.1 for the supercells and the alignment of the band edges, and our DFT code for the host's permittivities, gap in HSE06 and competing phases, with our own scripts for the search, the relaxations and the size correction", "known_error": "As it's run here, 16 levels of single donors were 0.12 eV from measured ones on average, or 39% of their mean depth. It gave no value for 4 more, which may be the harder ones. The tests of the method as it's run here weren't blind: the calculation, and our rules for which values count, were refined after results on those cases had been seen, though nothing was fitted to them. With earlier builds and no larger supercell, a blind test missed our pass mark on 20 donors, whose depths were 0.15 eV from measured ones on average (75% of the mean depth). Formation energies were checked only for 8 interstitial 3d metals in Si, and were 0.43 eV (16%) from measured ones on average, and mostly too low.", "formation_energies": "They are VASP's, all raised by 0.03 eV, which is our DFT code's difference from it on single points at a charge of +1, each with its own elements. That is because VASP's PAW files here are lighter."}, "values": {"host_band_gap_in_HSE06_eV": 1.42, "stable_charges": [1, 0, -1], "transition_levels": [{"charges": "+1/0", "above_valence_band_eV": 1.0, "below_conduction_band_eV": 0.42}, {"charges": "0/-1", "above_valence_band_eV": 1.33, "below_conduction_band_eV": 0.09}], "formation_energy_with_fermi_level_at_valence_band_top_eV": {"+1": 0.19, "0": 1.19, "-1": 2.52}, "formation_energy_with_fermi_level_in_mid_gap_eV": 0.9, "growth_for_these_energies": {"favours_the_defect": "most", "chemical_potentials_from_elements_at_0_K_eV": {"Pb": -0.07, "Al": -0.48}, "in_equilibrium_with": ["the phases into which the crystal would decompose, in its place", "elemental Sb", "solid Pb₃Sb₂ from Alexandria", "solid AlSb from the Materials Project"]}, "unpaired_electrons": {"+1": 0, "0": 1, "-1": 0}}, "bader_charges": {"method": "Bader's partition of r²SCAN+rVV10's density in our DFT code, on VASP's structures and spins, in units of e. They are usually much smaller than formal charges.", "by_the_cell's_charge": {"+1": {"guest": 0.35, "atom_that_it_replaces": 1.91, "nearest_neighbours": [{"element": "Sb", "count": 3, "mean_charge": -1.34, "in_the_perfect_crystal": -1.87}, {"element": "As", "count": 1, "mean_charge": -1.59, "in_the_perfect_crystal": -2.03}]}, "0": {"guest": 0.37, "atom_that_it_replaces": 1.91, "nearest_neighbours": [{"element": "Sb", "count": 3, "mean_charge": -1.49, "in_the_perfect_crystal": -1.87}, {"element": "As", "count": 1, "mean_charge": -1.7, "in_the_perfect_crystal": -2.03}]}, "−1": {"guest": 0.41, "atom_that_it_replaces": 1.91, "nearest_neighbours": [{"element": "Sb", "count": 3, "mean_charge": -1.62, "in_the_perfect_crystal": -1.87}, {"element": "As", "count": 1, "mean_charge": -1.88, "in_the_perfect_crystal": -2.03}]}}}, "second_code": {"method": "Our DFT code repeated the stable states in r²SCAN+rVV10 as single points on VASP's structures and spins, with its own PAW files and its own energies of the elements. It then searched each for a lower electronic state, with the spin free and the atoms held. The structures, the band edges, any change in a larger supercell and any hydrogen-like estimate are taken from the first calculation, so those aren't checked.", "levels_above_valence_band": {"(+1/0)": {"VASP_eV": 1.0, "dft_eV": 1.01, "difference_as_percent_of_the_gap": 0.6}, "(0/−1)": {"VASP_eV": 1.33, "dft_eV": 1.34, "difference_as_percent_of_the_gap": 0.8}}, "formation_energy_from_the_elements_in_mid_gap": {"VASP_eV": 1.28, "dft_eV": 1.31, "difference_as_percent": 1.9}, "search_by_charge": {"+1": "It found no state more than 0.05 eV lower.", "0": "It found no state more than 0.05 eV lower.", "−1": "It found no state more than 0.05 eV lower."}}, "g0w0": {"method": "Our DFT code ran G₀W₀ from r²SCAN, without spin–orbit coupling, on the host's own cell, with a k-mesh of 4×4×4, and on the defect's closed shells, with the supercell's 48 sites and one k-point. A closed shell's quasiparticle gives the level with the atoms held, and our own code corrects that for the cell's size, taking its charge as a point. VASP's energy of the relaxation that follows is added where an electron leaves, and subtracted where one arrives. A level that takes several electrons at once is the mean of its steps. These levels weren't converged in the cell's size or checked against measurements, and a d or f level can depend strongly on the functional from which G₀W₀ starts.", "host's_gap_eV": 1.66, "levels": {"(+1/0)": {"r²SCAN+rVV10's_level_as_percent_of_HSE06's_gap": 70, "G₀W₀'s_level_above_its_valence_band_eV": 1.11, "as_percent_of_its_gap": 67, "steps": [{"from_charge": 1, "to_charge": 0, "G₀W₀'s_level_with_the_atoms_held_eV": 1.26, "r²SCAN+rVV10's_relaxation_energy_eV": 0.14, "change_in_a_larger_supercell_eV": -0.01}]}, "(0/−1)": {"r²SCAN+rVV10's_level_as_percent_of_HSE06's_gap": 93, "G₀W₀'s_level_above_its_valence_band_eV": 1.41, "as_percent_of_its_gap": 85, "steps": [{"from_charge": -1, "to_charge": 0, "G₀W₀'s_level_with_the_atoms_held_eV": 1.17, "r²SCAN+rVV10's_relaxation_energy_eV": 0.23, "change_in_a_larger_supercell_eV": 0.02}]}}}}, "HSE06": {"method": {"name": "HSE06 supercell at one k-point, with the atoms relaxed from where r²SCAN+rVV10 left them after a search in PBEsol, and corrected for its size, with r²SCAN+rVV10's changes of energy in a larger supercell of 96 atoms at four k-points", "program": "Our DFT code, after the semilocal runs in VASP 6.6.1, with our own scripts for the search, the relaxations and the size correction", "known_error": "As it's run here, 19 levels of single donors were 0.10 eV from measured ones on average, or 32% of their mean depth. It gave no value for 1 more, which may be the harder ones. The tests of the method as it's run here weren't blind: the calculation, and our rules for which values count, were refined after results on those cases had been seen, though nothing was fitted to them. With an earlier build of VASP, no larger supercell and the atoms held, a blind test missed our pass mark on 20 donors, whose depths were 0.13 eV from measured ones on average (59% of the mean depth)."}, "values": {"host_band_gap_eV": 1.42, "stable_charges": [1, 0, -1], "transition_levels": [{"charges": "+1/0", "above_valence_band_eV": 1.01, "below_conduction_band_eV": 0.42}, {"charges": "0/-1", "above_valence_band_eV": 1.3, "below_conduction_band_eV": 0.13}], "capture_of_a_carrier": {"check_of_the_relaxation_energy": {"method": "r²SCAN+rVV10 in VASP, on its own structures, corrected for each cell's size", "in_the_first_supercell_at_one_k_point_eV": 0.14, "in_96_atoms_with_four_k_points_eV": 0.17}, "charge_before": 0, "captures": "hole", "zero_phonon_line_eV": 1.01, "relaxation_energy_eV": 0.16, "mean_phonon_energy_meV": 24, "huang_rhys_factor": 6.7, "classical_barrier_to_nonradiative_capture_eV": 1.14, "emission_peak_if_radiative_eV": 0.85, "emission_width_at_300_K_eV": 0.22}}}, "DD-RSH-CAM": {"method": {"name": "DD-RSH-CAM supercell at one k-point, with the atoms relaxed from where r²SCAN+rVV10 left them after a search in PBEsol, and corrected for its size, with r²SCAN+rVV10's changes of energy in a larger supercell of 96 atoms at four k-points", "program": "Our DFT code, after the semilocal runs in VASP 6.6.1, with our own scripts for the search, the relaxations and the size correction", "known_error": "As it's run here, 20 levels of single donors were 0.15 eV from measured ones on average, or 50% of their mean depth, and mostly too deep. The tests of the method as it's run here weren't blind: the calculation, and our rules for which values count, were refined after results on those cases had been seen, though nothing was fitted to them. With an earlier build of VASP, no larger supercell and the atoms held, a blind test missed our pass mark on 17 donors, whose depths were 0.19 eV from measured ones on average (79% of the mean depth)."}, "values": {"host_band_gap_eV": 1.47, "stable_charges": [1, 0, -1], "transition_levels": [{"charges": "+1/0", "above_valence_band_eV": 1.06, "below_conduction_band_eV": 0.41}, {"charges": "0/-1", "above_valence_band_eV": 1.34, "below_conduction_band_eV": 0.13}], "capture_of_a_carrier": {"check_of_the_relaxation_energy": {"method": "r²SCAN+rVV10 in VASP, on its own structures, corrected for each cell's size", "in_the_first_supercell_at_one_k_point_eV": 0.14, "in_96_atoms_with_four_k_points_eV": 0.17}, "charge_before": 0, "captures": "hole", "zero_phonon_line_eV": 1.06, "relaxation_energy_eV": 0.15, "mean_phonon_energy_meV": 24, "huang_rhys_factor": 6.3, "classical_barrier_to_nonradiative_capture_eV": 1.37, "emission_peak_if_radiative_eV": 0.91, "emission_width_at_300_K_eV": 0.22}}}}, "formation_energy_from_the_elements_in_mid_gap": {"about": "The guest comes from its element at 0 K, and any atom that it replaces returns to its own, so no compound limits their chemical potentials. The Fermi level is in the middle of HSE06's gap, and each method has its own lowest charge there. The elements have r²SCAN's structures and magnetic orders in each method, but for weak moments and moves worth under 0.05 eV, and any change that r²SCAN found in a larger supercell is added in each. Unless it's noted otherwise, the r²SCAN and rev-vdW-DF2 values are VASP's, shifted by our DFT code's difference from it on single points in r²SCAN. The HSE06 value comes from the same code and supercells as its levels, with no dispersion forces. The rev-vdW-DF2 value comes from single points in VASP on r²SCAN's structures and spins, at each charge within 0.5 eV of the lowest in r²SCAN. HSE06's and rev-vdW-DF2's formation energies haven't been checked against measurements.", "r²SCAN+rVV10": {"program": "VASP, shifted towards our DFT code", "charge": 1, "energy_eV": 1.31}, "HSE06": {"program": "our DFT code", "charge": 1, "energy_eV": 1.46, "by_charge_with_fermi_level_at_valence_band_top_eV": {"+1": 0.75, "0": 1.76, "−1": 3.05}}, "rev-vdW-DF2": {"program": "VASP, shifted towards our DFT code", "charge": 1, "energy_eV": 1.46}, "agreement": {"on_the_sign": "they agree", "spread_eV": 0.15, "spread_as_percent_of_the_mean_size": 11}}, "explaining_quantities": {"about": "These are for the first supercell, and the charges that came out stable, except those whose energy is only an estimate. Each functional relaxes from the last one's structure, and stops once it's predicted to gain under 8 meV more (16 in r²SCAN, after its first step), so distances may be a few hundredths of an Å off its own minimum, or still the last one's. One k-point can split bonds that should be equal, by as much as 6% for a soft centre in a narrow gap, and so a splitting of that size doesn't show a real distortion. A guest's move off its site may be false too. Orbitals are Kohn–Sham ones at the supercell's one k-point, which misses the band edges, and count from that functional's own valence-band top with no correction for the cell's charge, so they aren't transition levels. The nearest atoms needn't all be bonded.", "host_band_edges_on_r²SCAN+rVV10's_structure_with_the_mean_potentials_aligned": {"r²SCAN+rVV10": {"valence_band_top_eV": 0.0, "conduction_band_bottom_eV": 1.13}, "HSE06": {"valence_band_top_eV": -0.26, "conduction_band_bottom_eV": 1.17}}, "host_static_permittivity_in_r²SCAN_principal_values": [11.3, 11.3, 11.3], "r²SCAN+rVV10": {"moments_and_shares": "within VASP's atomic spheres", "nearest_atoms_of_the_replaced_atom_Å": {"As": [2.51], "Sb": [2.65, 2.65, 2.65]}, "by_charge": {"+1": {"no_atom_moved_in_this_functional": true, "nearest_atoms_Å": {"As": [2.75], "Sb": [2.85, 2.85, 2.86]}, "guest_off_its_site_Å": 0.09, "largest_move_of_a_host_atom_Å": 0.25, "the_cell's_moment_μB": 0, "highest_filled_orbital": {"eV": -0.56, "percent_on_the_guest": 1}, "lowest_empty_orbital": {"eV": 0.96, "percent_on_the_guest": 24}}, "0": {"no_atom_moved_in_this_functional": true, "nearest_atoms_Å": {"As": [2.82], "Sb": [2.9, 2.91, 2.91]}, "guest_off_its_site_Å": 0.05, "largest_move_of_a_host_atom_Å": 0.33, "the_cell's_moment_μB": 1, "moment_on_the_guest_μB": 0.08, "highest_filled_orbital": {"eV": 0.79, "percent_on_the_guest": 24}, "lowest_empty_orbital": {"eV": 1.09, "percent_on_the_guest": 23}}, "-1": {"nearest_atoms_Å": {"Sb": [2.94, 2.95, 2.95], "As": [2.99]}, "guest_off_its_site_Å": 0.32, "largest_move_of_a_host_atom_Å": 0.79, "the_cell's_moment_μB": 0, "highest_filled_orbital": {"eV": 0.75, "percent_on_the_guest": 20}, "lowest_empty_orbital": {"eV": 1.6, "percent_on_the_guest": 6}}}}, "HSE06": {"moments_and_shares": "Hirshfeld's and Voronoi's, in our DFT code", "nearest_atoms_of_the_replaced_atom_Å": {"As": [2.51], "Sb": [2.65, 2.65, 2.65]}, "by_charge": {"+1": {"nearest_atoms_Å": {"As": [2.73], "Sb": [2.83, 2.84, 2.84]}, "guest_off_its_site_Å": 0.07, "largest_move_of_a_host_atom_Å": 0.22, "the_cell's_moment_μB": 0, "highest_filled_orbital": {"eV": -0.6, "percent_on_the_guest": 1}, "lowest_empty_orbital": {"eV": 1.35, "percent_on_the_guest": 12}}, "0": {"no_atom_moved_in_this_functional": true, "nearest_atoms_Å": {"As": [2.82], "Sb": [2.9, 2.9, 2.9]}, "guest_off_its_site_Å": 0.05, "largest_move_of_a_host_atom_Å": 0.33, "the_cell's_moment_μB": 1, "moment_on_the_guest_μB": 0.1, "highest_filled_orbital": {"eV": 0.91, "percent_on_the_guest": 13}, "lowest_empty_orbital": {"eV": 1.42, "percent_on_the_guest": 12}}, "-1": {"no_atom_moved_in_this_functional": true, "nearest_atoms_Å": {"Sb": [2.94, 2.95, 2.95], "As": [3.0]}, "guest_off_its_site_Å": 0.32, "largest_move_of_a_host_atom_Å": 0.79, "the_cell's_moment_μB": 0, "highest_filled_orbital": {"eV": 0.83, "percent_on_the_guest": 11}, "lowest_empty_orbital": {"eV": 1.93, "percent_on_the_guest": 4}}}}, "DD-RSH-CAM": {"moments_and_shares": "Hirshfeld's and Voronoi's, in our DFT code", "nearest_atoms_of_the_replaced_atom_Å": {"As": [2.51], "Sb": [2.65, 2.65, 2.65]}, "by_charge": {"+1": {"no_atom_moved_in_this_functional": true, "nearest_atoms_Å": {"As": [2.75], "Sb": [2.85, 2.85, 2.85]}, "guest_off_its_site_Å": 0.09, "largest_move_of_a_host_atom_Å": 0.25, "the_cell's_moment_μB": 0, "highest_filled_orbital": {"eV": -0.6, "percent_on_the_guest": 1}, "lowest_empty_orbital": {"eV": 1.44, "percent_on_the_guest": 12}}, "0": {"no_atom_moved_in_this_functional": true, "nearest_atoms_Å": {"As": [2.82], "Sb": [2.9, 2.9, 2.9]}, "guest_off_its_site_Å": 0.05, "largest_move_of_a_host_atom_Å": 0.33, "the_cell's_moment_μB": 1, "moment_on_the_guest_μB": 0.1, "highest_filled_orbital": {"eV": 0.9, "percent_on_the_guest": 12}, "lowest_empty_orbital": {"eV": 1.52, "percent_on_the_guest": 11}}, "-1": {"no_atom_moved_in_this_functional": true, "nearest_atoms_Å": {"Sb": [2.94, 2.95, 2.95], "As": [2.99]}, "guest_off_its_site_Å": 0.32, "largest_move_of_a_host_atom_Å": 0.79, "the_cell's_moment_μB": 0, "highest_filled_orbital": {"eV": 0.82, "percent_on_the_guest": 10}, "lowest_empty_orbital": {"eV": 1.98, "percent_on_the_guest": 4}}}}}, "structure": {"host": {"relaxed_in": "r²SCAN+rVV10", "relaxed_by": "our DFT code", "cell": {"a": 6.035}, "sites": [["Al", "4e", 0.2401, 0.2401, 0.2401], ["Sb", "3c", 0, 0.5, 0.5], ["As", "1a", 0, 0, 0]], "starting_structure": "an ordered model of a disordered alloy, made by putting other elements into a structure from the Materials Project or the Crystallography Open Database and relaxing it with the learned potential PET-OMat"}, "defect_in_r²SCAN+rVV10": {"supercell_vectors_Å": [[-6.035, -6.035, 6.035], [-6.035, 6.035, 6.035], [-6.035, 0.0, -12.07]], "the_16_nearest_atoms_from_the_guest_by_charge_Å": {"+1": [["As", -1.58, -1.6, -1.58], ["Sb", -1.64, 1.64, 1.67], ["Sb", 1.67, 1.63, -1.65], ["Sb", 1.66, -1.65, 1.64], ["Al", -2.97, -0.06, -2.98], ["Al", -2.97, -3.0, -0.04], ["Al", -0.03, -3.0, -2.97], ["Al", -2.98, 3.11, -0.09], ["Al", -0.08, 3.11, -2.98], ["Al", -2.97, -0.12, 3.14], ["Al", 3.15, -0.12, -2.97], ["Al", -0.06, -3.0, 3.14], ["Al", 3.15, -3.0, -0.08], ["Al", 3.15, 3.1, -0.02], ["Al", 0.0, 3.11, 3.14], ["Al", 3.15, -0.05, 3.14]], "0": [["As", -1.59, -1.67, -1.62], ["Sb", -1.53, 1.72, 1.76], ["Sb", 1.76, 1.72, -1.54], ["Sb", 1.74, -1.56, 1.73], ["Al", -2.91, -0.04, -2.93], ["Al", -2.92, -2.98, 0.0], ["Al", 0.03, -2.98, -2.93], ["Al", -2.89, 3.16, 0.02], ["Al", 0.03, 3.16, -2.9], ["Al", -2.89, -0.03, 3.18], ["Al", 3.21, -0.03, -2.88], ["Al", 0.03, -2.93, 3.19], ["Al", 3.21, -2.93, 0.02], ["Al", 0.07, 3.18, 3.24], ["Al", 3.24, 3.18, 0.04], ["Al", 3.23, -0.01, 3.22]], "-1": [["Sb", -1.25, 1.84, 1.92], ["Sb", 1.86, -1.33, 1.87], ["Sb", 1.92, 1.84, -1.27], ["As", -1.67, -1.81, -1.69], ["Al", -2.77, 0.06, -2.78], ["Al", -2.78, -2.9, 0.18], ["Al", 0.19, -2.9, -2.79], ["Al", -2.68, 3.28, 0.25], ["Al", 0.26, 3.28, -2.7], ["Al", -2.69, 0.16, 3.33], ["Al", 3.36, 0.15, -2.67], ["Al", 0.22, -2.76, 3.34], ["Al", 3.34, -2.76, 0.24], ["Sb", -4.22, 1.67, -1.24], ["Sb", -1.23, 1.68, -4.22], ["Sb", -4.24, -1.32, 1.73]]}}}, "notes": {"on all the methods": ["Charges from +1 to −1 were calculated, in a supercell of 48 atoms whose images lie 10.5 Å apart. There, at one mean-value k-point, away from Γ, VASP relaxed 33 defect structures with PBEsol, and then, with r²SCAN+rVV10, the best at each charge that the defect held. A relaxation stops, often at its first step in the second functional, once it is predicted to gain under 4 meV more in the first or 8 meV in the second (16 after its first step), and that gain is counted. One that runs out of steps may have up to 50 meV left. The size correction (after Kumagai and Oba) uses a static permittivity of 11.3. Of the structures in PBEsol, 20 began from random distortions, at charges of +1, 0 and −1. Where PBEsol left other forms near the best there, the lowest few were relaxed in r²SCAN+rVV10 too. Last, two in PBEsol began from the best structure of a nearby charge. That stage found no clearly lower state that is counted. Since the first supercell's size can decide between close structures, one more of them, at a charge of −1, was relaxed in r²SCAN+rVV10 in a larger one too. No clearly lower state came of that.", "Spin–orbit coupling is left out, and could move a level in the 6p shell of Pb by half an eV or more, though hardly one in its 6s shell.", "Only the nearest neighbours are listed, so longer bonds may be left out.", "Every value leaves out spin–orbit coupling, which in r²SCAN+rVV10 narrows the host's gap by 0.18 eV (16%).", "The host was relaxed with its symmetry kept. On a coarser k-mesh that both codes took, VASP's gap with the supercell's PAW files differs from our DFT code's in HSE06 by +0.018 eV (+1.3%), and in DD-RSH-CAM by +0.088 eV (+6.0%). The conduction-band bottom is set by our DFT code's gap, so depths below it from VASP's cells would change by as much against VASP's own.", "DD-RSH-CAM's share of exact exchange comes from the electronic permittivity in r²SCAN, and wasn't made self-consistent. Fitted to the screening in the random-phase approximation on r²SCAN's bands, its inverse range is 1.16 Å⁻¹.", "The search can still miss a lower structure. In 91 settled defects of a random sample, twelve further random starting structures at each charge that they held lowered the least energy at some Fermi level by over 0.1 eV in 11, in r²SCAN's first supercell. The median of those falls was 0.4 eV (17% of the gap), and the largest 1.9 eV. Counting unstable charges too, 27 of 424 states fell by over 0.1 eV. This record's values include no such further random structures.", "To scale any error here, 0.1 eV is 7% of this crystal's gap in HSE06. The tests and other runs of ours that the methods' notes cite mostly used earlier builds of the programs."], "on r²SCAN+rVV10": ["Aligned by the mean electrostatic potential, HSE06's valence-band top lies 0.26 eV below r²SCAN+rVV10's, and its conduction-band bottom 0.04 eV above r²SCAN+rVV10's, whose gap is 1.13 eV with the supercell's settings. Unless it is said below, a deep level stays put while those edges move, so its depth changes by that edge's shift.", "With r²SCAN+rVV10, VASP also relaxed the states that are stable or nearly so in a larger supercell, of 96 atoms whose images lie 14.8 Å apart, and corrected them likewise. That changed their energies by −0.01 eV at +1, −0.02 eV at 0 and 0.00 eV at −1. In that cell they and the perfect crystal were last relaxed with four k-points in place of one, which by itself changed their energies by up to 0.05 eV. The results include those changes, while the structures and the relaxation that follows a capture are the first cell's. Any other charge takes the change of the nearest one that was repeated. Counting from the valence-band top, the first cell alone gave (+1/0) at 1.01 eV; (0/−1) at 1.31 eV.", "At a charge of +1, it has 1 As at 2.75 Å and 3 Sb at 2.86 Å, where Al had 1 As at 2.51 Å and 3 Sb at 2.65 Å. At a charge of 0, with one unpaired electron and 78% of the atoms' spin on one As, one Pb and three Sb, it has 1 As at 2.82 Å and 3 Sb at 2.90 Å, where Al had 1 As at 2.51 Å and 3 Sb at 2.65 Å. At a charge of −1, it has 3 Sb at 2.95 Å and 1 As at 2.99 Å, where Al had 1 As at 2.51 Å and 3 Sb at 2.65 Å, and lies 0.3 Å off the site, and one As atom has moved 0.8 Å away from the defect's site.", "These energies put the crystal 26 meV per atom above its competing phases of other formulas, which is within the functional's error, so it is taken as level with them, which narrows the chemical potentials' range or fixes them.", "At a charge of 0 the defect can capture a hole from the valence-band top, which frees 1.00 eV. The atoms then move, by 2.8 amu^½ Å in mass-weighted distance, and give 0.14 eV to phonons, so the emission peaks at 0.86 eV. Of that relaxation, 0.03 eV is the correction for the cell's size, mostly for the ions' polarisation beyond it. The motion and its forces are only those within the cell. By the forces that set off that motion, the phonons' mean energy is 24 meV, and so the Huang–Rhys factor is 5.9. That makes the band 0.14 eV wide at half its height in the cold, and 0.21 eV at 300 K. The two states' parabolas cross 1.3 eV up, which is the classical barrier to capture without light. Any error in HSE06's gap passes into these energies. Stiff modes rule the phonons' mean energy, so the Huang–Rhys factor is a lower bound. In our tests of an earlier version of this method in GaN, emission peaks were 0.15 to 0.9 eV too low, or 4 to 26% of its gap.", "These further numbers aren't settled. At a charge of 0 the search for a trapped electron found one that is bound by 0.54 eV, but only 23% of it lies on its leading atom. The distortion that traps the electron costs 0.16 eV, so that its light would peak at 0.72 eV.", "The level (0/−1) lies so near the conduction-band bottom that the charge −1 may not be stable.", "The chemical potentials rest on energies at 0 K in r²SCAN+rVV10, by our DFT code, of the elements, the host and any competing phases, each relaxed within its symmetry and searched for lower magnetic states in small cells. Those phases were picked from lists of known and predicted crystals by earlier calculations and learned potentials' estimates, so one may have been missed. Unmeasured cells that seem to be only the host with a little of the guest weren't counted.", "The potentials depend on a compound of which our lists have no measured structure. If it isn't really so stable, the defect would usually cost less."], "on HSE06": ["Our DFT code then relaxed the perfect cell and three of the defect's structures in HSE06, on the same lattice but without dispersion forces. The perfect cell's atoms moved by up to 0.01 Å, which gained 0.00 eV, and the defect's structures were given the same moves beforehand. The valence-band top and the gap of 1.42 eV are HSE06's by our DFT code for the crystal's own cell, whose atoms were relaxed likewise, but on a k-mesh and with its symmetry kept. That hardly changed the gap.", "At each structure's end our DFT code searched for a lower electronic state, with the net spin free. The atoms were held in that search, so it can miss a state that is lower only once they have moved. For the states that count it found none more than 0.03 eV lower.", "With r²SCAN+rVV10, VASP also relaxed the states that are stable or nearly so in a larger supercell, of 96 atoms whose images lie 14.8 Å apart, and corrected them likewise. That changed their energies by −0.01 eV at +1, −0.02 eV at 0 and 0.00 eV at −1. In that cell they and the perfect crystal were last relaxed with four k-points in place of one, which by itself changed their energies by up to 0.05 eV. HSE06 wasn't run in that cell, and its energies at those charges are given the same changes. Any other charge takes the change of the nearest one that was repeated.", "As the Fermi level rises through the gap, the defect's charge goes from +1 to 0, then −1. (+1/0) lies 1.01 eV above the valence-band top and 0.42 eV below the conduction-band bottom. (0/−1) lies 1.30 eV above the valence-band top and 0.13 eV below the conduction-band bottom.", "Counting from the valence-band top, the study from r²SCAN+rVV10's energies, in the same gap, has (+1/0) at 1.00 eV; (0/−1) at 1.33 eV.", "At a charge of +1, it has 1 As at 2.73 Å and 3 Sb at 2.83 Å, where Al had 1 As at 2.52 Å and 3 Sb at 2.65 Å. At a charge of 0, with one unpaired electron and 62% of the atoms' spin on one As, three Sb and one Pb, it has 1 As at 2.82 Å and 3 Sb at 2.90 Å, where Al had 1 As at 2.52 Å and 3 Sb at 2.65 Å. At a charge of −1, it has 3 Sb at 2.94 Å and 1 As at 3.00 Å, where Al had 1 As at 2.52 Å and 3 Sb at 2.65 Å, and lies 0.3 Å off the site, and one As atom has moved 0.8 Å away from the defect's site.", "The defect's own relaxation in HSE06 gained 0.00 eV at +1, 0.00 eV at 0 and 0.00 eV at −1.", "At a charge of 0 the defect can capture a hole from the valence-band top, which frees 1.01 eV. The atoms then move, by 2.8 amu^½ Å in mass-weighted distance, and give 0.16 eV to phonons, so the emission peaks at 0.85 eV. Of that relaxation, 0.03 eV is the correction for the cell's size, mostly for the ions' polarisation beyond it. The motion and its forces are only those within the cell. By the forces that set off that motion, the phonons' mean energy is 24 meV, and so the Huang–Rhys factor is 6.7. That makes the band 0.14 eV wide at half its height in the cold, and 0.22 eV at 300 K. The two states' parabolas cross 1.1 eV up, which is the classical barrier to capture without light. Any error in HSE06's gap passes into these energies. Stiff modes rule the phonons' mean energy, so the Huang–Rhys factor is a lower bound. This hybrid's light, as it's calculated here, wasn't checked against measurement."], "on DD-RSH-CAM": ["Our DFT code then relaxed the perfect cell and three of the defect's structures in DD-RSH-CAM, on the same lattice but without dispersion forces. The perfect cell's atoms hardly moved. The valence-band top and the gap of 1.47 eV are DD-RSH-CAM's by our DFT code for the crystal's own cell, whose atoms were relaxed likewise, but on a k-mesh and with its symmetry kept. That hardly changed the gap. DD-RSH-CAM's share of exact exchange falls from 100% at short range to 10% at long range, which is the inverse of the crystal's electronic permittivity, and is half way between at 0.4 Å.", "At each structure's end our DFT code searched for a lower electronic state, with the net spin free. The atoms were held in that search, so it can miss a state that is lower only once they have moved. For the states that count it found none more than 0.03 eV lower.", "With r²SCAN+rVV10, VASP also relaxed the states that are stable or nearly so in a larger supercell, of 96 atoms whose images lie 14.8 Å apart, and corrected them likewise. That changed their energies by −0.01 eV at +1, −0.02 eV at 0 and 0.00 eV at −1. In that cell they and the perfect crystal were last relaxed with four k-points in place of one, which by itself changed their energies by up to 0.05 eV. DD-RSH-CAM wasn't run in that cell, and its energies at those charges are given the same changes. Any other charge takes the change of the nearest one that was repeated.", "As the Fermi level rises through the gap, the defect's charge goes from +1 to 0, then −1. (+1/0) lies 1.06 eV above the valence-band top and 0.41 eV below the conduction-band bottom. (0/−1) lies 1.34 eV above the valence-band top and 0.13 eV below the conduction-band bottom.", "Counting from the valence-band top, the study from r²SCAN+rVV10's energies, in HSE06's gap of 1.4 eV, has (+1/0) at 1.00 eV; (0/−1) at 1.33 eV. That puts (+1/0) 0.42 eV and (0/−1) 0.09 eV below HSE06's conduction-band bottom.", "At a charge of +1, it has 1 As at 2.75 Å and 3 Sb at 2.85 Å, where Al had 1 As at 2.51 Å and 3 Sb at 2.65 Å. At a charge of 0, with one unpaired electron and 61% of the atoms' spin on one As, three Sb and one Pb, it has 1 As at 2.82 Å and 3 Sb at 2.90 Å, where Al had 1 As at 2.51 Å and 3 Sb at 2.65 Å. At a charge of −1, it has 3 Sb at 2.94 Å and 1 As at 2.99 Å, where Al had 1 As at 2.51 Å and 3 Sb at 2.65 Å, and lies 0.3 Å off the site, and one As atom has moved 0.8 Å away from the defect's site.", "The defect's own relaxation in DD-RSH-CAM gained 0.00 eV at +1, 0.00 eV at 0 and 0.00 eV at −1.", "At a charge of 0 the defect can capture a hole from the valence-band top, which frees 1.06 eV. The atoms then move, by 2.8 amu^½ Å in mass-weighted distance, and give 0.15 eV to phonons, so the emission peaks at 0.91 eV. Of that relaxation, 0.03 eV is the correction for the cell's size, mostly for the ions' polarisation beyond it. The motion and its forces are only those within the cell. By the forces that set off that motion, the phonons' mean energy is 24 meV, and so the Huang–Rhys factor is 6.3. That makes the band 0.14 eV wide at half its height in the cold, and 0.22 eV at 300 K. The two states' parabolas cross 1.4 eV up, which is the classical barrier to capture without light. Any error in DD-RSH-CAM's gap passes into these energies. Stiff modes rule the phonons' mean energy, so the Huang–Rhys factor is a lower bound. This hybrid's light, as it's calculated here, wasn't checked against measurement."]}, "run_times": ["HSE06 single point, with a search for lower states, in our DFT code, 2 runs (48 atoms): 56 to 87 s each on 8 vCPUs (AMD EPYC, Intel Xeon).", "HSE06 relaxation, with a search for lower states, in our DFT code (48 atoms): 15 s on one H200.", "HSE06 band edges of the host in our DFT code (8 atoms): 7 s on 16 vCPUs (AMD EPYC).", "HSE06 relaxation of the host's own cell in our DFT code (8 atoms): 12 s on 8 vCPUs (Intel Xeon).", "HSE06 band edges of the host in our DFT code (8 atoms): 7 s on 8 vCPUs (AMD EPYC).", "HSE06 relaxation, with a search for lower states, in our DFT code, 3 runs (48 atoms): 174 to 808 s each on 8 vCPUs (Intel Xeon).", "DD-RSH-CAM single point, with a search for lower states, in our DFT code, 2 runs (48 atoms): 70 to 124 s each on 8 vCPUs (AMD EPYC, Intel Xeon).", "DD-RSH-CAM relaxation, with a search for lower states, in our DFT code, 4 runs (48 atoms): 78 to 451 s each on 8 vCPUs (AMD EPYC, Intel Xeon).", "DD-RSH-CAM band edges of the host in our DFT code (8 atoms): 8 s on 16 vCPUs (AMD EPYC).", "DD-RSH-CAM relaxation of the host's own cell in our DFT code (8 atoms): 22 s on 8 vCPUs (Intel Xeon).", "DD-RSH-CAM band edges of the host in our DFT code (8 atoms): 44 s on 8 vCPUs (Intel Xeon).", "HSE06 single point of a reference in our DFT code, 2 runs (1 atoms): 11 to 15 s each on 8 vCPUs (AMD EPYC).", "r²SCAN+rVV10 single point, with a search for lower states, in our DFT code, 4 runs (48 atoms): 44 to 126 s each on 8 vCPUs (Intel Xeon).", "r²SCAN+rVV10 single point of a reference in our DFT code, 2 runs (1 atoms): 3 to 4 s each on 8 vCPUs (AMD EPYC).", "G₀W₀ of the host in our DFT code (8 atoms): 25 s on 16 vCPUs (Intel Xeon).", "G₀W₀ of a doped supercell in our DFT code, 2 runs (48 atoms): 76 to 78 s each on 16 vCPUs (Intel Xeon)."]}